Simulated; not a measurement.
{"formula": "Li4Ga", "space_group": "R-3m", "property": "relaxed structure and formation energy", "method": {"name": "r²SCAN", "program": "dft", "known_error": "On alloys and other crystals with few anions or none in our tests, it missed measured formation enthalpies by 0.05 eV per atom and volumes by 1.5% on average. Its competing phases and elements may have used any of our builds. Put on one zero, their energies agreed within 0.13 meV per atom in nine of ten, but about one magnetic run in fifty ended in another state."}, "notes": ["A learned potential took the relaxation's first steps, and DFT finished it. No distortion of lower symmetry was looked for, except any that an order of spins or orbitals brings, so the crystal may be unstable against one.", "The hull is built from a list of measured and predicted phases of these elements, in the same method. Most of those were relaxed by a learned potential and then loosely by DFT, which in a few left the potential's cell as it was.", "The states at the Fermi level are averaged over about 0.1 eV.", "A label such as Li1 counts that element's sites, in the structure's order.", "The formation energy is relative to bcc Li and α-Ga."], "values": {"formation_energy_eV_per_atom": -0.189, "energy_above_hull_meV_per_atom": 4, "cohesive_energy_eV_per_atom": 2.02, "band_gap_eV": 0.0, "states_at_fermi_level_per_eV_per_atom": 0.31, "unenhanced_sommerfeld_coefficient_mJ_per_K2_per_mol_of_atoms": 0.73, "density_g_per_cm3": 1.97, "volume_Å3_per_atom": 16.47, "magnetic_order": "none", "dimensions_of_bonding": 3, "is_polar": false, "nearest_neighbours_Å": {"Li–Li": 2.64, "Li–Ga": 2.74}, "neighbours": {"Li1": "10 Li (7 at 2.64 to 2.82 and 3 at 3.28 Å) and 4 Ga (1 at 2.77 and 3 at 3.20 Å)", "Li2": "11 Li at 2.64 to 3.28 Å and 3 Ga at 2.74 Å", "Ga": "14 Li (6 at 2.74, 2 at 2.77 and 6 at 3.20 Å)"}, "lowest_mixture_of_other_formulas": [{"formula": "Li2Ga", "space_group": "Cmcm", "share_of_atoms": 0.6, "formation_energy_eV_per_atom": -0.323, "structure_is_from": "the Materials Project"}, {"formula": "Li", "share_of_atoms": 0.4}], "energy_above_that_mixture_meV_per_atom": 4}, "structure": {"cell": {"a": 4.54, "c": 13.841}, "sites": [["Li", "6c", 0, 0, 0.2005], ["Li", "6c", 0, 0, 0.391], ["Ga", "3a", 0, 0, 0]], "relaxed_in": "r²SCAN", "before_relaxation": {"source": "a calculated one from the Alexandria database", "space_group": "C2/m", "cell": {"a": 7.945, "b": 4.496, "c": 5.357, "beta": 120.48}, "sites": [["Li", "4i", 0.2019, 0, 0.6032], ["Li", "4i", 0.3921, 0, 0.1775], ["Ga", "2a", 0, 0, 0]]}}, "notes_on_the_results": {"notes": ["The crystal's relaxation began in space group C2/m with 5 atoms in the primitive cell, and ended within 0.03 Å of the higher symmetry of space group R-3m.", "No other structure of this formula was found to lie lower.", "No lower state came from starting with parallel or opposed spins. The first, coarse run had moments, which died in the relaxation."]}, "run_times": {"relaxation_and_ground_state": ["The learned potential PET-MAD, first guess at the structure, which DFT may not use (5 atoms): 8 s on 4 vCPUs (AMD EPYC).", "r²SCAN single point, 5 runs (5 atoms): from 3 s (400 k-points, light settings) to 17 s (400 k-points, spin-polarised, light settings) on 4 vCPUs, summing to 39 s.", "r²SCAN single point, 4 runs (10 atoms, 200 k-points, spin-polarised, light settings): 3 to 17 s each on 16 vCPUs, summing to 32 s.", "r²SCAN relaxation, 3 runs (5 atoms): from 10 s (1,089 k-points, 6 steps) to 37 s (448 k-points, spin-polarised, 6 steps) on 16 vCPUs (Intel Xeon), summing to 58 s.", "r²SCAN single point with band energies (5 atoms, 567 k-points, bands at 690 k-points): 6 s on 16 vCPUs (Intel Xeon).", "Together these used 29 vCPU-minutes."]}}